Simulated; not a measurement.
{"formula": "AuIrBr4", "space_group": "C2/c", "property": "relaxed structure and formation energy", "method": {"name": "r²SCAN+rVV10", "program": "our DFT code", "known_error": "On layered crystals in our tests, it missed measured formation enthalpies by 0.08 eV per atom and volumes by 1.9% on average. Its competing phases and elements may have used any of our builds. Put on one zero, their energies agreed within 0.13 meV per atom in nine of ten, but about one magnetic run in fifty ended in another state."}, "notes": ["A learned potential took the relaxation's first steps, and DFT finished it. No distortion of lower symmetry was looked for, except any that an order of spins or orbitals brings, so the crystal may be unstable against one.", "The values with spin–orbit coupling rest on a further run, with no atom moved. All the others leave it out. In our tests on six compounds, our DFT code and VASP differed by 0.01 eV per atom on average in the coupling's effect on the formation energy.", "The hull is built from a list of measured and predicted phases of these elements, in the same method. Most of those were relaxed by a learned potential and then loosely by DFT, which in a few left the potential's cell as it was.", "In our tests the cohesive energies of 22 transition metals missed by 0.4 eV per atom on average, and a compound carries its elements' errors in proportion.", "A label such as Br1 counts that element's sites, in the structure's order.", "The formation energy is relative to fcc Au, fcc Ir and solid Br₂.", "Our list of phases has no other structure of this formula, so none was compared.", "In our tests on compounds of Rh, Ir, Pd, Pt or Au with oxygen or a halogen, the gap in r²SCAN+rVV10 was typically 30 to 50% narrower than HSE06's, which may itself be too wide."], "structure": {"cell": {"a": 6.741, "b": 17.51, "c": 6.353, "beta": 94.6}, "sites": [["Au", "4e", 0, 0.1581, 0.25], ["Ir", "4e", 0, 0.5523, 0.25], ["Br", "8f", 0.2081, 0.4527, 0.4434], ["Br", "8f", 0.203, 0.3452, 0.9356]], "relaxed_in": "r²SCAN+rVV10", "before_relaxation": {"source": "a calculated one from the Alexandria database", "space_group": "C2/c", "cell": {"a": 7.148, "b": 18.146, "c": 6.507, "beta": 91.01}, "sites": [["Au", "4e", 0, 0.1474, 0.25], ["Ir", "4e", 0, 0.5506, 0.25], ["Br", "8f", 0.1933, 0.4537, 0.4316], ["Br", "8f", 0.1974, 0.3496, 0.9146]]}}, "values": {"formation_energy_eV_per_atom": -0.214, "energy_above_hull_meV_per_atom": 83, "cohesive_energy_eV_per_atom": 3.1, "band_gap_eV": 2.05, "gap_is_direct": false, "least_direct_gap_eV": 2.14, "density_g_per_cm3": 6.3, "volume_Å3_per_atom": 31.15, "magnetic_order": "none", "formation_energy_with_spin_orbit_eV_per_atom": -0.199, "band_gap_with_spin_orbit_eV": 1.97, "least_direct_gap_with_spin_orbit_eV": 2.05, "dimensions_of_bonding": 2, "is_polar": false, "nearest_neighbours_Å": {"Au–Br": 2.4, "Ir–Br": 2.49}, "neighbours": {"Au": "4 Br (2 at 2.40 and 2 at 3.29 Å, the nearest two 177° apart) [AuBr₄, with angles of 78, 100, 108 and 177°]", "Ir": "6 Br (2 at 2.49 and 4 at 2.50 Å) [IrBr₆ octahedron, angles 85 to 94°]", "Br1": "2 Ir at 2.49 and 2.50 Å (95° apart) and 1 Au at 3.29 Å", "Br2": "1 Au at 2.40 Å and 1 Ir at 2.50 Å (Au–Br–Ir 103°)"}, "shortest_distances_of_other_pairs_Å": {"Ir–Ir": 3.67, "Au–Ir": 3.85}, "lowest_mixture_of_other_formulas": [{"formula": "IrBr3", "space_group": "Fddd", "share_of_atoms": 0.667, "formation_energy_eV_per_atom": -0.388, "structure_is_by_analogy": true}, {"formula": "AuBr3", "space_group": "P2_1/c", "share_of_atoms": 0.222, "formation_energy_eV_per_atom": -0.172, "structure_is_from": "the Materials Project"}, {"formula": "Au", "share_of_atoms": 0.111}], "energy_above_that_mixture_meV_per_atom": 83}, "notes_on_the_results": {"notes": ["Through its 4 Br, Au shares edges with 2 Ir, and corners with 2 Ir. Through its 6 Br, Ir shares edges with 2 Au and 2 Ir, and corners with 2 Au.", "The strongest bonds, judged by their lengths, form layers, and the shortest contact between those is Br–Br at 3.48 Å.", "No moments survive from a start with parallel spins.", "The band gap is indirect, from a point near k = (0.13, 0.88, 0.39) to the zone-boundary point k = (0, 1, 0). The least direct gap lies at a point near k = (0.26, 0.56, 0.34). Here k is in the reciprocal axes of the conventional cell."]}, "run_times": {"relaxation_and_ground_state": ["The learned potential PET-MAD, first guess at the structure, which DFT may not use (12 atoms): 11 s on 4 vCPUs (Intel Xeon).", "Our DFT code, r²SCAN+rVV10 single point, 2 runs (12 atoms): 17 s (20 k-points) and 19 s (24 k-points, spin-polarised) on 4 vCPUs (Intel Xeon).", "Our DFT code, r²SCAN+rVV10 relaxation, 3 runs (12 atoms): from 6 s (24 k-points, 2 steps) to 12 s (24 k-points, 8 steps) on 16 vCPUs (Intel Xeon), summing to 29 s.", "Our DFT code, r²SCAN+rVV10 single point with band energies, 2 runs (12 atoms, 24 k-points): 13 s (bands at 82 k-points) and 13 s (bands at 63 k-points) on 16 vCPUs (Intel Xeon).", "Our DFT code, r²SCAN+rVV10 single point with band energies (12 atoms, 24 k-points, bands at 15 k-points): 14 s on 4 vCPUs (Intel Xeon).", "Our DFT code, r²SCAN+rVV10+SOC single point with band energies (12 atoms, 20 k-points, bands at 14 k-points): 18 s on 16 vCPUs (Intel Xeon).", "Together these used 24 vCPU-minutes."]}}